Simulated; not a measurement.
{"formula": "Ca4Mn3RuSi4", "space_group": "P-4m2", "property": "magnetocrystalline anisotropy and orbital moments", "method": {"name": "r²SCAN with spin–orbit coupling, in the projected form, by second variation, summed by tetrahedra", "program": "dft", "known_error": "On 20 ferromagnetic metals in our tests, given their measured structures and orders, it had the measured easy direction for 16 and the anisotropy constant within a factor of two for 10, but another order can reverse its sign. r²SCAN has no unique form for spins that can tilt. On 60 random magnets with small cells, in the DFT code but with smearing, older PAW data and coarser k-meshes, the spin–orbit part in its multicollinear form, which we trust less, differed from the projected form's by a median of 21%, and had the other sign for 6. In the projected form, second variation came within 10% of self-consistent runs for 56 of the 58 of those that had both."}, "notes": ["These values belong to the calculated collinear order, which may well not be the real one, and another order would have others.", "The anisotropy is for 0 K, and includes the dipolar energy. We haven't tested the orbital moments against measurements.", "The remaining notes are on the crystal's structure and ground state.", "r²SCAN can give a metal moments that are too large, or that the real one lacks, and can choose the wrong order."], "caution": "The crystal's structure or ground state is in some doubt; see the notes after the results.", "values": {"anisotropy_constant_MJ_per_m3": 0.44, "anisotropy_energy_meV_per_magnetic_atom": 0.22, "easy_axis": "c", "direction_is_clear_of_the_k_point_error": true, "spin_magnetisation_T": 0.12, "orbital_moments_μB": {"spins along c": {"Mn1": 0.009, "Mn2": 0.009, "Mn3": 0.028, "Ru": 0.021}, "spins along a": {"Mn1": 0.01, "Mn2": 0.01, "Mn3": 0.026, "Ru": 0.013}}}, "structure": {"cell": {"a": 4.151, "c": 14.062}, "sites": [["Ca", "2g", 0, 0.5, 0.1693], ["Ca", "2g", 0, 0.5, 0.6619], ["Mn", "1a", 0, 0, 0], ["Mn", "1b", 0.5, 0.5, 0], ["Mn", "1c", 0.5, 0.5, 0.5], ["Ru", "1d", 0, 0, 0.5], ["Si", "2g", 0, 0.5, 0.4068], ["Si", "2g", 0, 0.5, 0.8941]], "relaxed_in": "r²SCAN", "starting_structure": "a calculated one, made by putting other elements into a structure from the Materials Project or the Crystallography Open Database and relaxing it with the learned potential PET-OMat"}, "ground_state": {"method": "r²SCAN", "program": "dft", "energy_above_hull_meV_per_atom": 34, "magnetic_order": "ferrimagnetic", "kind_of_order_is_decided_in_this_method": false}, "notes_on_the_results": {"notes": ["In the calculated order, spins are opposed in all of the Mn1–Mn2 pairs at 2.94 Å and in none of the Mn1–Mn1 pairs at 4.15 Å. An element's sites are numbered as they come in the structure. The real crystal's pattern can be another.", "Spin–orbit coupling is added to the collinear state by second variation. In r²SCAN the spin moments within atomic spheres are Ca2 −0.03, Mn1 3.71, Mn2 −3.71, Mn3 3.18, Ru −0.27, Si1 −0.08 μB.", "The easy axis is c. Spins at right angles to it, along a, cost 0.222 meV per magnetic atom more, so K = 0.44 MJ/m³, to within about 0.04 from the k-points and how they are summed.", "In meV per magnetic atom, the energy along a less that along c is made of +0.189 from spin–orbit coupling in second variation with smearing, −0.002 from removing the smearing and +0.035 from the dipolar fields between the atoms (without a sample's shape). Half the change in each element's spin–orbit energy is Ca +0.008, Mn +0.132, Ru +0.042, Si +0.004. That splits what two elements cause together equally between them, and would add up to the first part if second order were exact.", "Orbital moments are means over a site's atoms, projected on orthogonalised (Löwdin) atomic orbitals, in second variation, and positive where parallel to the atom's spin.", "The anisotropy field 2|K|/M would be 9.0 T and the hardness 6.02, but no field, magnetic hardness or energy product is given as a value where μ₀M is under 0.2 T.", "The dipolar part is summed over the spin density of the run without spin–orbit coupling. It leaves out each atom's field on itself, taking an atom to be all the points that lie nearest to it. With touching spheres as the atoms, it would be +0.036 meV per magnetic atom, in place of +0.035.", "In its projected form, r²SCAN sees the spin density only along the direction that is being tested, so a tilt of the spins away from that direction has no exchange field.", "The finest k-mesh has 6,561 points. The directions' energies are summed on it by tetrahedra, which have no smearing but converge more slowly with the k-mesh. The density, the spin and orbital moments and the elements' shares have a Gaussian smearing of 0.1 eV. The PAW data and the cutoff, of 528 eV, are the defaults of the DFT code.", "The remaining notes are on the crystal's structure and ground state.", "The magnetic order is undecided, since the lowest states are too close to rank with confidence."]}, "run_times": {"this_property": ["r²SCAN single point (12 atoms, 243 k-points, spin-polarised): 37 s on 4 vCPUs (Intel Xeon).", "NumPy and SciPy, dipolar sum over the spin density: 9 s on 4 vCPUs (Intel Xeon).", "r²SCAN single point with force-theorem magnetic anisotropy, continued from the converged state, 2 runs (12 atoms, 243 k-points, spin-polarised): 6.8 min (1,944-point k-mesh for the non-self-consistent bands) and 15 min (6,561-point k-mesh for the non-self-consistent bands) on 4 vCPUs (Intel Xeon).", "Together these used 91 vCPU-minutes."]}}